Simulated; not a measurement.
{"material": "YRh on AlGaN₂(10-10)", "family": "contacts to nitride semiconductors", "design": {"semiconductor": "AlGaN2", "face": "(10-10)", "contact": "YRh"}, "name": "YRh on AlGaN₂(10-10)", "semiconductor": "AlGaN2", "semiconductor_face": "(10-10)", "contact": "YRh", "contact_structure": "relaxed from COD 2310893", "contact_space_group": "Pm-3m", "spin": "none, so any magnetic order is left out", "terminating_element": null, "segregated_element": null, "method": "Periodic cells of alternating semiconductor and contact, each with two interfaces and its own orientation of the contact, which takes the strain. The learned potential PET-MAD chose each cell's endings and arrangement. Our DFT code then relaxed all but the semiconductor's middle in r²SCAN (PAW, 480 eV). A barrier joins r²SCAN's Fermi level to the bulk's HSE06 band edges through the electrostatic potential in that middle, with spin–orbit coupling in the valence edge. It is the named face's, and the interface energy is the mean of that face's and the opposite one's. The interface energy is against the bulk semiconductor and the strained contact, whose strain energy is the learned potential's, at the chemical potentials given, which are in the middle of any range that is left free, and against the pure element for any added atoms. That with no reservoir has each cell at the potentials that favour it least, of those that the two crystals allow with the difference between the two mixed elements held as given. A relaxation has settled once its forces are under 0.12 eV/Å and the next step promises under 0.03 eV, or once they are under 0.35 eV/Å and two steps have gained under 0.03 eV.", "check_against_measurements": {"summary": "This method failed its comparison with measurements on such contacts. Against published electron barriers of 13 contacts on GaN and AlN, it was 1.16 eV off (root mean square), though studies of n-type and p-type layers differ by more than that among themselves. Within one study, the difference between two contacts was 1.00 eV off, which is worse than the 0.42 eV of predicting none. AlGaN₂, BN, most compounds and interface energies are unchecked. That comparison came before the search was made to favour stoichiometric faces, and a rerun of most of its cases was still worse than predicting none. The calculated gaps of GaN and AlN are 3.15 and 5.61 eV, against a measured 3.43 (Liu et al., MRS Proceedings) and 6.02 (Physical Review B 82, 075208, 2010). So these values are this method's, and aren't known to be a real contact's.", "properties": {}}, "notes": ["this face is nonpolar, but the ordered crystal's two sides differ, so the barrier is one side's, and is rough, as the potential's slope in the semiconductor's middle is followed in a straight line to the face", "every interface is clean and at 0 K; the search lets the outer 3 to 4 Å of each crystal mix, which for a reactive metal can take up most or all of the contact, as that may be only 11 Å thick", "the search is short and can miss the lowest arrangement, and the barriers have no image lowering or band bending", "the k-mesh is shifted to leave out the zone's centre, so states at a band's very edge aren't sampled; a negative barrier means that the Fermi level lies in the band, and its size is rough", "VASP supplied the band edges' small steps from the k-mesh to the true extrema, and the spin–orbit shift", "the two mixed elements' chemical potentials differ as the energies of formation of AlN and GaN do, or as nearly as the contact allows", "in choosing the cells, any more or less N than a stoichiometric face has was priced at whichever end of the semiconductor's range of chemical potentials favours it least", "AlGaN₂ is an ordered crystal, which stands for the alloy with equal parts"], "caution": "Some of these results are doubtful; see the notes after them.", "electron_barrier_eV": 1.82, "hole_barrier_eV": 2.36, "hse06_band_gap_eV": 4.18, "interface_energy_J_per_m2": 0.32, "interface_energy_with_no_reservoir_J_per_m2": 0.92, "values_are": "means over the cells", "cells_without_a_result": 0, "barrier_standard_error_eV": 0.27, "barrier_standard_error_is": "from the 0.27 eV by which such a contact's cells usually scatter", "chemical_potentials_against_the_elements_eV": {"Al": -2.6, "Ga": -0.65, "N": -0.65, "Y": -0.89, "Rh": -0.89}, "cells": [{"contact_face": "(100)", "contact_strains_percent": [5.5, -2.3], "area_angstrom2": 48.1, "formula": "Al27Ga29N56Rh16Y20", "electron_barrier_eV": 1.82, "hole_barrier_eV": 2.36, "interface_energy_J_per_m2": 0.32, "rough_electron_barrier_at_the_opposite_face_eV": 1.97, "k_mesh": [6, 4, 1], "largest_force_eV_per_angstrom": 0.074, "relaxation_settled": true, "thickest_mixed_layer_angstrom": 2.2, "contact_atoms": 36, "contact_atoms_over_3.6_angstrom_from_the_semiconductors": 20, "structure_from_the_learned_potential": {"lattice_angstrom": [[0.0, 5.098, 0.0], [-9.436, 0.0, 0.0], [3.142, -2.067, 41.503]], "species": ["Rh", "Rh", "Rh", "Rh", "Ga", "Y", "Y", "Y", "Y", "N", "N", "Ga", "Al", "Al", "N", "N", "Al", "N", "N", "N", "Ga", "N", "Ga", "Ga", "Al", "Al", "N", "N", "Al", "N", "N", "N", "N", "Ga", "Ga", "Ga", "Al", "N", "Al", "N", "Al", "N", "Ga", "N", "Ga", "N", "Ga", "N", "Al", "N", "Al", "N", "Al", "N", "Ga", "N", "Ga", "N", "Ga", "N", "Al", "N", "Al", "N", "Al", "N", "Ga", "N", "Ga", "N", "Ga", "N", "Al", "N", "Al", "N", "Al", "N", "Ga", "N", "Ga", "N", "Ga", "N", "Al", "N", "Al", "N", "Al", "N", "Ga", "N", "Ga", "N", "Ga", "N", "Al", "Al", "N", "Al", "N", "N", "N", "Ga", "Ga", "N", "Ga", "N", "Al", "N", "N", "Al", "N", "Al", "N", "Ga", "N", "N", "Y", "Y", "Y", "Ga", "Y", "Ga", "Rh", "Rh", "Rh", "Rh", "Y", "Y", "Y", "Y", "Rh", "Rh", "Rh", "Rh", "Y", "Y", "Y", "Y", "Rh", "Rh", "Rh", "Rh", "Y", "Y", "Y", "Y"], "cartesian_positions_angstrom": [[-3.705, 1.641, -16.498], [-8.344, 2.047, -16.344], [-1.351, 2.962, -15.777], [-5.854, 2.999, -15.217], [-4.589, 0.128, -14.706], [-1.493, 0.288, -14.813], [-7.466, 0.147, -14.686], [-3.389, 2.736, -13.575], [-9.194, 2.695, -13.412], [-3.194, 0.347, -13.291], [-9.238, 0.278, -13.264], [-6.29, 2.18, -13.003], [-3.148, 5.085, -11.42], [-9.42, 5.084, -11.386], [-6.291, 3.238, -11.365], [-3.15, 3.192, -11.373], [-6.296, 5.114, -11.261], [-9.433, 3.198, -11.288], [-1.575, 0.571, -10.504], [-4.704, 0.588, -10.452], [-1.592, 2.532, -10.452], [-7.871, 0.585, -10.416], [-4.684, 2.551, -10.423], [-7.876, 2.543, -10.39], [-1.574, 5.097, -8.656], [-4.708, 5.103, -8.612], [-1.58, 3.2, -8.638], [-4.723, 3.21, -8.626], [-7.87, 5.1, -8.591], [-7.855, 3.209, -8.602], [-3.138, 0.58, -7.731], [-0.013, 0.579, -7.726], [-6.286, 0.581, -7.718], [-3.14, 2.545, -7.713], [-0.012, 2.544, -7.713], [-6.285, 2.542, -7.7], [-6.289, 0.008, -5.891], [-6.289, 3.213, -5.899], [-3.142, 0.009, -5.9], [-3.146, 3.212, -5.907], [-9.44, 0.009, -5.897], [-9.437, 3.212, -5.906], [-7.864, 2.55, -4.994], [-7.864, 0.584, -4.994], [-4.718, 2.55, -4.994], [-4.718, 0.584, -4.994], [-1.573, 2.55, -4.994], [-1.573, 0.584, -4.994], [-4.718, 0.012, -3.178], [-4.718, 3.217, -3.178], [-1.573, 0.012, -3.178], [-1.573, 3.217, -3.178], [-7.864, 0.012, -3.178], [-7.864, 3.217, -3.178], [-6.291, 2.55, -2.27], [-6.291, 0.584, -2.27], [-3.145, 2.55, -2.27], [-3.145, 0.584, -2.27], [-9.436, 2.55, -2.27], [-9.436, 0.584, -2.27], [-3.145, 0.012, -0.454], [-3.145, 3.217, -0.454], [-9.436, 0.012, -0.454], [-9.436, 3.217, -0.454], [-6.291, 0.012, -0.454], [-6.291, 3.217, -0.454], [-4.718, 2.55, 0.454], [-4.718, 0.584, 0.454], [-1.573, 2.55, 0.454], [-1.573, 0.584, 0.454], [-7.864, 2.55, 0.454], [-7.864, 0.584, 0.454], [-1.573, 0.012, 2.27], [-1.573, 3.217, 2.27], [-7.864, 0.012, 2.27], [-7.864, 3.217, 2.27], [-4.718, 0.012, 2.27], [-4.718, 3.217, 2.27], [-3.145, 2.55, 3.178], [-3.145, 0.584, 3.178], [-9.436, 2.55, 3.178], [-9.436, 0.584, 3.178], [-6.291, 2.55, 3.178], [-6.291, 0.584, 3.178], [-9.436, 0.012, 4.994], [-9.436, 3.217, 4.994], [-6.291, 0.012, 4.994], [-6.291, 3.217, 4.994], [-3.145, 0.012, 4.994], [-3.145, 3.217, 4.994], [-1.567, 2.556, 5.9], [-1.563, 0.589, 5.909], [-7.867, 2.553, 5.904], [-7.87, 0.584, 5.922], [-4.721, 2.55, 5.878], [-4.721, 0.59, 5.896], [-4.73, 5.11, 7.694], [-1.54, 5.11, 7.71], [-4.73, 3.219, 7.688], [-7.874, 5.104, 7.735], [-7.882, 3.21, 7.731], [-1.553, 3.216, 7.735], [-3.124, 0.609, 8.563], [-3.158, 2.565, 8.573], [-6.297, 2.551, 8.607], [-6.304, 0.589, 8.629], [-9.428, 2.553, 8.688], [-9.433, 0.58, 8.72], [-3.132, 5.121, 10.314], [-3.256, 3.256, 10.381], [-6.252, 3.224, 10.398], [-6.251, 5.094, 10.421], [-9.414, 3.196, 10.499], [-9.435, 5.07, 10.528], [-4.67, 0.597, 11.229], [-4.759, 2.53, 11.336], [-1.637, 0.358, 11.581], [-7.809, 0.371, 11.599], [-1.686, 2.747, 11.767], [-7.763, 2.771, 11.908], [-3.722, 5.12, 13.189], [-6.982, 0.221, 13.482], [-0.46, 0.513, 13.73], [-5.255, 2.62, 13.942], [-0.557, 3.178, 14.472], [-2.97, 2.068, 14.954], [-7.534, 2.054, 15.031], [-5.4, 4.808, 15.265], [-5.275, 2.163, 16.858], [-2.834, 4.66, 16.605], [-0.587, 2.114, 16.964], [-7.777, 4.659, 16.583], [-5.28, 4.708, 18.401], [-2.924, 2.131, 18.494], [-0.592, 4.684, 18.48], [-7.661, 2.137, 18.467], [-5.286, 2.154, 20.181], [-2.934, 4.695, 20.123], [-0.586, 2.144, 20.304], [-7.652, 4.692, 20.039], [-5.268, 4.721, 21.788], [-2.952, 2.139, 21.886], [-0.608, 4.687, 21.869], [-7.645, 2.1, 21.833], [-5.339, 2.149, 23.57], [-2.958, 4.686, 23.555], [-0.576, 2.121, 23.818], [-7.643, 4.64, 23.324]]}, "structure_relaxed_in_r2scan": {"lattice_angstrom": [[0.0, 5.098, 0.0], [-9.436, 0.0, 0.0], [3.331, -1.995, 41.459]], "species": ["Rh", "Rh", "Rh", "Rh", "Ga", "Y", "Y", "Y", "Y", "N", "N", "Ga", "Al", "Al", "N", "N", "Al", "N", "N", "N", "Ga", "N", "Ga", "Ga", "Al", "Al", "N", "N", "Al", "N", "N", "N", "N", "Ga", "Ga", "Ga", "Al", "N", "Al", "N", "Al", "N", "Ga", "N", "Ga", "N", "Ga", "N", "Al", "N", "Al", "N", "Al", "N", "Ga", "N", "Ga", "N", "Ga", "N", "Al", "N", "Al", "N", "Al", "N", "Ga", "N", "Ga", "N", "Ga", "N", "Al", "N", "Al", "N", "Al", "N", "Ga", "N", "Ga", "N", "Ga", "N", "Al", "N", "Al", "N", "Al", "N", "Ga", "N", "Ga", "N", "Ga", "N", "Al", "Al", "N", "Al", "N", "N", "N", "Ga", "Ga", "N", "Ga", "N", "Al", "N", "N", "Al", "N", "Al", "N", "Ga", "N", "N", "Y", "Y", "Y", "Ga", "Y", "Ga", "Rh", "Rh", "Rh", "Rh", "Y", "Y", "Y", "Y", "Rh", "Rh", "Rh", "Rh", "Y", "Y", "Y", "Y", "Rh", "Rh", "Rh", "Rh", "Y", "Y", "Y", "Y"], "cartesian_positions_angstrom": [[-3.915, 1.619, -16.474], [-8.671, 1.781, -16.591], [-1.488, 3.021, -15.785], [-5.818, 3.111, -15.151], [-4.664, 0.2, -14.549], [-1.532, 0.333, -14.814], [-7.493, 0.253, -14.757], [-3.411, 2.791, -13.559], [-9.226, 2.754, -13.453], [-3.177, 0.362, -13.249], [-9.249, 0.312, -13.269], [-6.355, 2.24, -13.006], [-3.129, 5.092, -11.395], [-9.404, 5.098, -11.397], [-6.266, 3.25, -11.325], [-3.137, 3.203, -11.351], [-6.275, 5.13, -11.296], [-9.422, 3.208, -11.303], [-1.554, 0.58, -10.483], [-4.692, 0.594, -10.437], [-1.573, 2.538, -10.46], [-7.853, 0.592, -10.419], [-4.675, 2.557, -10.42], [-7.863, 2.554, -10.407], [-1.562, 5.101, -8.658], [-4.703, 5.106, -8.619], [-1.568, 3.206, -8.628], [-4.71, 3.214, -8.607], [-7.859, 5.105, -8.61], [-7.851, 3.214, -8.599], [-3.129, 0.584, -7.723], [0.0, 0.583, -7.72], [-6.28, 0.584, -7.712], [-3.13, 2.547, -7.715], [-0.002, 2.547, -7.718], [-6.28, 2.545, -7.706], [-6.289, 0.009, -5.899], [-6.29, 3.213, -5.893], [-3.142, 0.009, -5.906], [-3.145, 3.212, -5.898], [-9.438, 0.009, -5.905], [-9.436, 3.211, -5.899], [-7.864, 2.55, -4.994], [-7.864, 0.584, -4.994], [-4.718, 2.55, -4.994], [-4.718, 0.584, -4.994], [-1.573, 2.55, -4.994], [-1.573, 0.584, -4.994], [-4.718, 0.012, -3.178], [-4.718, 3.217, -3.178], [-1.573, 0.012, -3.178], [-1.573, 3.217, -3.178], [-7.864, 0.012, -3.178], [-7.864, 3.217, -3.178], [-6.291, 2.55, -2.27], [-6.291, 0.584, -2.27], [-3.145, 2.55, -2.27], [-3.145, 0.584, -2.27], [-9.436, 2.55, -2.27], [-9.436, 0.584, -2.27], [-3.145, 0.012, -0.454], [-3.145, 3.217, -0.454], [-9.436, 0.012, -0.454], [-9.436, 3.217, -0.454], [-6.291, 0.012, -0.454], [-6.291, 3.217, -0.454], [-4.718, 2.55, 0.454], [-4.718, 0.584, 0.454], [-1.573, 2.55, 0.454], [-1.573, 0.584, 0.454], [-7.864, 2.55, 0.454], [-7.864, 0.584, 0.454], [-1.573, 0.012, 2.27], [-1.573, 3.217, 2.27], [-7.864, 0.012, 2.27], [-7.864, 3.217, 2.27], [-4.718, 0.012, 2.27], [-4.718, 3.217, 2.27], [-3.145, 2.55, 3.178], [-3.145, 0.584, 3.178], [-9.436, 2.55, 3.178], [-9.436, 0.584, 3.178], [-6.291, 2.55, 3.178], [-6.291, 0.584, 3.178], [-9.436, 0.012, 4.994], [-9.436, 3.217, 4.994], [-6.291, 0.012, 4.994], [-6.291, 3.217, 4.994], [-3.145, 0.012, 4.994], [-3.145, 3.217, 4.994], [-1.567, 2.553, 5.908], [-1.562, 0.588, 5.901], [-7.867, 2.55, 5.912], [-7.869, 0.584, 5.915], [-4.721, 2.548, 5.885], [-4.721, 0.589, 5.89], [-4.731, 5.105, 7.7], [-1.54, 5.104, 7.711], [-4.732, 3.214, 7.683], [-7.873, 5.099, 7.738], [-7.88, 3.206, 7.728], [-1.553, 3.211, 7.73], [-3.123, 0.604, 8.55], [-3.16, 2.558, 8.584], [-6.296, 2.545, 8.62], [-6.304, 0.585, 8.623], [-9.429, 2.544, 8.697], [-9.431, 0.573, 8.702], [-3.138, 5.12, 10.313], [-3.263, 3.254, 10.366], [-6.25, 3.22, 10.395], [-6.252, 5.091, 10.436], [-9.424, 3.182, 10.498], [-9.431, 5.063, 10.523], [-4.667, 0.599, 11.21], [-4.761, 2.535, 11.372], [-1.633, 0.373, 11.54], [-7.819, 0.37, 11.576], [-1.706, 2.769, 11.767], [-7.762, 2.752, 11.904], [-3.75, 5.146, 13.197], [-7.073, 0.187, 13.536], [-0.519, 0.541, 13.702], [-5.224, 2.658, 13.964], [-0.526, 3.234, 14.446], [-2.929, 2.073, 14.957], [-7.519, 2.099, 15.002], [-5.426, 4.846, 15.255], [-5.288, 2.194, 16.875], [-2.866, 4.7, 16.619], [-0.607, 2.154, 16.942], [-7.793, 4.702, 16.575], [-5.281, 4.728, 18.414], [-2.934, 2.17, 18.504], [-0.606, 4.728, 18.465], [-7.674, 2.177, 18.47], [-5.285, 2.155, 20.19], [-2.94, 4.72, 20.109], [-0.591, 2.186, 20.304], [-7.649, 4.719, 19.998], [-5.274, 4.677, 21.762], [-2.942, 2.175, 21.885], [-0.612, 4.749, 21.794], [-7.654, 2.13, 21.796], [-5.364, 2.193, 23.569], [-2.93, 4.746, 23.503], [-0.576, 2.162, 23.884], [-7.706, 4.662, 23.27]]}}], "notes_on_the_results": {"notes": ["in its cell the two crystals have mixed, so the interface isn't abrupt: the barrier there is that of the mixed layer found, and not of the contact's own crystal and face, and the interface energy includes the heat of that reaction, as far as this thin cell and short search let it go", "the search could add or remove atoms at the chemical potentials given, as if from a reservoir, and the interface energy includes what that gained; had the two crystals been their only source, with pure elements left over or the alloy's proportions shifted, the same cells would give 0.92 J/m², or less if those elements reacted in turn"]}, "run_times": ["structure search with the learned potential PET-MAD (148 atoms): 697 s on 16 vCPUs (Intel Xeon).", "r²SCAN relaxation in our DFT code (148 atoms): 318 s on 16 vCPUs (Intel Xeon).", "r²SCAN single point in our DFT code (148 atoms): 1,174 s on 16 vCPUs (Intel Xeon)."]}